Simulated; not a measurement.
{"formula": "Cs3Na2CeBr9", "space_group": "P-3m1", "property": "spin–orbit splittings at the band edges", "method": {"name": "r²SCAN with spin–orbit coupling", "program": "dft", "known_error": "In our tests on 11 semiconductors with no atom heavier than tellurium, r²SCAN's split-off energies were typically 5% under the measured ones (in Carrier and Wei, arXiv:cond-mat/0403409), while its gaps are usually too narrow, and its spin splittings have had only one test against measurement (Sakano et al., arXiv:1205.3005)."}, "notes": ["The bands, and so the gap, were made self-consistent with spin–orbit coupling, with no atom moved.", "The crystal has an inversion, which with time reversal keeps every level twofold, so no band's spins are split.", "The remaining notes are on the crystal's structure and ground state.", "r²SCAN leaves the 4f electron of trivalent Ce at the Fermi level, which can make an insulator a metal. A partly filled 4f shell has several states in r²SCAN, and a calculation can end in one that is up to 0.1 eV per atom above the lowest."], "caution": "Some of these results are doubtful; see the notes after them.", "structure": {"cell": {"a": 7.974, "c": 9.826}, "sites": [["Cs", "1a", 0, 0, 0], ["Cs", "2d", "1/3", "2/3", 0.2861], ["Na", "2d", "1/3", "2/3", 0.8487], ["Ce", "1b", 0, 0, 0.5], ["Br", "3e", 0.5, 0, 0], ["Br", "6i", 0.1649, 0.8351, 0.6607]], "relaxed_in": "r²SCAN+rVV10", "starting_structure": "a calculated one from the Alexandria database"}, "values": {"r²SCAN_gap_without_the_coupling_eV": 0.32, "r²SCAN_gap_with_the_coupling_eV": 0.15, "valence_top_at": "A", "conduction_bottom_at": "A", "valence_spin_splitting_meV": 0, "valence_spin_splitting_coefficient_α_eV_Å": 0, "conduction_spin_splitting_meV": 0, "conduction_spin_splitting_coefficient_α_eV_Å": 0}, "ground_state": {"method": "r²SCAN+rVV10", "program": "dft", "energy_above_hull_meV_per_atom": 41, "magnetic_order": "none"}, "notes_on_the_results": {"notes": ["In so narrow a gap the coupling may have inverted the bands, which this calculation doesn't check.", "Without the coupling, the valence edge at A has three levels within 54 meV. With it, the second pair of levels there lies 154 meV lower than the first, and the third 259 meV lower. The closest fit to one threefold level has a split-off energy of 178 meV. That doesn't count as a value, since the fit misses one of the levels by 62 meV.", "Without the coupling, the conduction edge isn't a threefold level that lies clear of the other bands, so it gets no split-off energy.", "The remaining notes are on the crystal's structure and ground state.", "In r²SCAN+rVV10, a gap as narrow as this crystal's is often half the real one, or less.", "Its Ce comes out tetravalent, with no moment, which is doubtful in a compound without N, O, F or Cl: in our tests Ce was trivalent in all 30 such compounds that had a gap and a measured structure, though most of their formulas ask for that. So the real crystal, if it exists, may have moments on Ce, and then a narrower gap or none, whatever the method's usual error."]}, "run_times": {"this_property": ["r²SCAN single point, 2 runs (15 atoms): 8 s (18 k-points) and 14 s (100 k-points) on 4 vCPUs (AMD EPYC).", "r²SCAN single point with band energies (15 atoms, 4×4×4 k-mesh, bands at 38 k-points): 17 s on 16 vCPUs (Intel Xeon).", "r²SCAN single point with band energies (15 atoms, 4×4×4 k-mesh, bands at 8 k-points): 10 s on 4 vCPUs (AMD EPYC).", "r²SCAN+SOC single point with band energies (15 atoms, 36 k-points, with a search for the band edges over many further k-points): 18 s on 16 vCPUs (Intel Xeon).", "Together these used 11 vCPU-minutes."]}}